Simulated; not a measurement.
{"formula": "C5H13KN2O9P2", "space_group": "P-1", "property": "band gap", "method": {"name": "HSE06, without phonons or spin–orbit coupling, but for the values that name the coupling", "program": "dft"}, "notes": ["Coordinates of k are in the reciprocal axes of the conventional cell."], "values": {"band_gap_eV": 5.47, "gap_type": "direct", "valence_top_at": "zone-boundary point k = (0, 0.5, 0)", "conduction_bottom_at": "zone-boundary point k = (0, 0.5, 0)", "least_direct_gap_eV": 5.47, "band_gap_with_spin_orbit_eV": 5.47}, "structure": {"cell": {"a": 6.864, "b": 6.852, "c": 13.231, "alpha": 94.15, "beta": 104.1, "gamma": 93.01}, "sites": [["K", "2i", 0.2029, 0.2911, 0.4488], ["C", "2i", 0.2543, 0.2291, 0.9809], ["C", "2i", 0.2734, 0.2893, 0.8877], ["C", "2i", 0.3584, 0.8273, 0.2419], ["C", "2i", 0.4219, 0.7379, 0.0129], ["C", "2i", 0.4282, 0.6443, 0.1907], ["P", "2i", 0.2135, 0.7464, 0.3348], ["P", "2i", 0.426, 0.9942, 0.6946], ["O", "2i", 0.0055, 0.7913, 0.8301], ["O", "2i", 0.0868, 0.5618, 0.2847], ["O", "2i", 0.1, 0.9168, 0.3621], ["O", "2i", 0.1726, 0.5621, 0.6003], ["O", "2i", 0.2253, 0.9116, 0.1593], ["O", "2i", 0.2617, 0.1252, 0.6362], ["O", "2i", 0.3578, 0.8959, 0.7802], ["O", "2i", 0.3776, 0.6907, 0.4325], ["O", "2i", 0.4911, 0.8534, 0.618], ["N", "2i", 0.4459, 0.2143, 0.041], ["N", "2i", 0.4771, 0.3092, 0.8933], ["H", "2i", 0.0378, 0.3369, 0.2088], ["H", "2i", 0.1234, 0.8381, 0.8066], ["H", "2i", 0.1181, 0.5168, 0.6566], ["H", "2i", 0.123, 0.1955, 0.0092], ["H", "2i", 0.1147, 0.1041, 0.6423], ["H", "2i", 0.1612, 0.3217, 0.8195], ["H", "2i", 0.1552, 0.0208, 0.1842], ["H", "2i", 0.2933, 0.6468, 0.6307], ["H", "2i", 0.2607, 0.739, 0.9852], ["H", "2i", 0.2961, 0.544, 0.1562], ["H", "2i", 0.4004, 0.7756, 0.5007], ["H", "2i", 0.465, 0.4287, 0.752], ["H", "2i", 0.4936, 0.1658, 0.1164]], "relaxed_in": "r²SCAN+rVV10", "starting_structure": "a measured one from the Crystallography Open Database"}, "ground_state": {"method": "r²SCAN+rVV10", "program": "dft", "energy_above_hull_meV_per_atom": 177, "band_gap_eV": 4.3, "magnetic_order": "none"}, "notes_on_the_results": {"notes": ["The valence bands are as high at Γ, to within 0.01 eV.", "Spin–orbit coupling doesn't change the gap in r²SCAN on this structure, and so is taken not to change HSE06's."], "on_the_method": {"known_error": "In our tests on crystals other than halides to which it gave 4 to 6 eV, HSE06 missed 14 measured band gaps by 0.4 eV on average, nearly always too narrow, and 28 edges of absorption by as much, either way."}}, "run_times": {"this_property": ["HSE06 single point with band energies (64 atoms, 12 k-points, bands at 7 k-points): 33 s on 32 vCPUs (AMD EPYC).", "r²SCAN single point, 2 runs (64 atoms): 13 s (24 k-points) and 25 s (72 k-points) on 16 vCPUs (AMD EPYC).", "r²SCAN single point with band energies, 2 runs (64 atoms, 24 k-points): 20 s (bands at 31 k-points) and 26 s (bands at 54 k-points) on 16 vCPUs (AMD EPYC).", "r²SCAN+SOC single point with band energies (64 atoms, 24 k-points, with a search for the band edges over many further k-points): 42 s on 16 vCPUs (AMD EPYC).", "Together these used 51 vCPU-minutes.", "Of these, the runs added for a study of the band edges with spin–orbit coupling (methods run: r²SCAN, r²SCAN+SOC) used 34 vCPU-minutes.", "A calculation may also rest on runs that weren't added for it."]}}